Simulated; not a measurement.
{"formula": "ScGaO3", "space_group": "R-3", "property": "relaxed structure and formation energy", "method": {"name": "r²SCAN", "program": "dft", "known_error": "On oxides and halides in our tests, it missed measured formation enthalpies by 0.07 eV per atom and volumes by 1% on average. Its competing phases and elements may have used any of our builds. Put on one zero, their energies agreed within 0.13 meV per atom in nine of ten, but about one magnetic run in fifty ended in another state."}, "notes": ["A learned potential took the relaxation's first steps, and DFT finished it. No distortion of lower symmetry was looked for, except any that an order of spins or orbitals brings, so the crystal may be unstable against one.", "The hull is built from a list of measured and predicted phases of these elements, in the same method. Most of those were relaxed by a learned potential and then loosely by DFT, which in a few left the potential's cell as it was.", "In our tests the cohesive energies of 22 transition metals missed by 0.4 eV per atom on average, and a compound carries its elements' errors in proportion.", "The formation energy is relative to hcp Sc (ferromagnetic in r²SCAN, unlike the real metal; the moments lower that metal by about 40 meV per Sc atom), α-Ga and O₂ molecules.", "The gap in r²SCAN is typically 20 to 30% too narrow, by our tests."], "structure": {"cell": {"a": 5.157, "c": 13.856}, "sites": [["Sc", "6c", 0, 0, 0.141], ["Ga", "6c", 0, 0, 0.3519], ["O", "18f", 0.0158, 0.3099, 0.2529]], "relaxed_in": "r²SCAN", "before_relaxation": {"source": "a calculated one from the Alexandria database", "space_group": "R-3", "cell": {"a": 5.216, "c": 14.006}, "sites": [["Sc", "6c", 0, 0, 0.141], ["Ga", "6c", 0, 0, 0.3524], ["O", "18f", 0.0144, 0.3092, 0.2525]]}}, "values": {"formation_energy_eV_per_atom": -2.917, "energy_above_hull_meV_per_atom": 56, "cohesive_energy_eV_per_atom": 5.99, "band_gap_eV": 4.9, "gap_is_direct": false, "least_direct_gap_eV": 4.98, "density_g_per_cm3": 5.08, "volume_Å3_per_atom": 10.64, "magnetic_order": "none", "dimensions_of_bonding": 3, "is_polar": false, "nearest_neighbours_Å": {"Ga–O": 1.95, "Sc–O": 2.04}, "neighbours": {"Sc": "6 O (3 at 2.04 and 3 at 2.20 Å) [ScO₆ octahedron, angles 76 to 104°]", "Ga": "6 O (3 at 1.95 and 3 at 2.08 Å) [GaO₆ octahedron, angles 81 to 102°]", "O": "2 Ga at 1.95 and 2.08 Å and 2 Sc at 2.04 and 2.20 Å"}, "shortest_distances_of_other_pairs_Å": {"Sc–Ga": 2.92, "Ga–Ga": 3.02, "Sc–Sc": 3.06}, "lowest_mixture_of_other_formulas": [{"formula": "Ga2O3", "space_group": "C2/m", "share_of_atoms": 0.5, "formation_energy_eV_per_atom": -2.087, "structure_is_from": "the Materials Project"}, {"formula": "Sc2O3", "space_group": "Ia-3", "share_of_atoms": 0.5, "formation_energy_eV_per_atom": -3.857, "structure_is_from": "the Materials Project"}], "energy_above_that_mixture_meV_per_atom": 55}, "notes_on_the_results": {"notes": ["Through its 6 O, Sc shares a face with 1 Ga, edges with 3 Sc, and corners with 9 Ga. Through its 6 O, Ga shares a face with 1 Sc, edges with 3 Ga, and corners with 9 Sc.", "The crystal lies 56 meV per atom above another structure of this formula, one from the Materials Project in space group P6_3cm. That structure has a formation energy of −2.973 eV per atom and 10.9 Å³ per atom, and is listed with 30 atoms in its primitive cell. On its own mesh of k-points, that structure's gap is 3.9 eV in r²SCAN.", "No moments survive from a start with parallel spins.", "The band gap is indirect, from a point near k = (0.5, −0.18, 0.3) to a point near k = (0.03, 0.37, 0.57). The least direct gap lies at a point near k = (0.05, 0.34, 0.48). Here k is in the reciprocal axes of the conventional cell."]}, "run_times": {"relaxation_and_ground_state": ["The learned potential PET-MAD, first guess at the structure, which DFT may not use (10 atoms): 21 s on 4 vCPUs (AMD EPYC).", "r²SCAN single point, 2 runs (10 atoms): 8 s (98 k-points, spin-polarised) and 11 s (7×7×7 k-mesh) on 4 vCPUs (AMD EPYC).", "r²SCAN relaxation (10 atoms, 98 k-points, 5 steps): 11 s on 4 vCPUs (AMD EPYC).", "r²SCAN single point with band energies, 3 runs (10 atoms, 98 k-points): from 7 s (bands at 46 k-points) to 8 s (bands at 92 k-points) on 4 vCPUs (AMD EPYC), summing to 22 s.", "Together these used 4.9 vCPU-minutes."]}}